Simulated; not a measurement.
{"formula": "Ca2Pd3Au3", "space_group": "Pmmm", "property": "electric field gradients and quadrupole couplings", "method": {"name": "r²SCAN", "program": "our DFT code", "known_error": "These runs use's own PAW data, which differ from the ground state's."}, "notes": ["The gradients are for atoms at rest. Vzz is the tensor's principal value of largest size. A coupling is the size of eQVzz/h, for the isotope's tabulated quadrupole moment Q (Stone, IAEA, INDC(NDS)-0833, 2021). A site's number counts its element's sites in the structure's order.", "Spin–orbit coupling is left out, which can move the gradients at and beside Au. In our tests it moved some heavy elements' by next to nothing, and Bi's in Bi₂Se₃ by over half."], "caution": "Some of these results are doubtful; see the notes after them.", "structure": {"cell": {"a": 4.167, "b": 4.245, "c": 8.115}, "sites": [["Ca", "2q", 0, 0, 0.2432], ["Pd", "1b", 0.5, 0, 0], ["Pd", "1d", 0.5, 0, 0.5], ["Pd", "1e", 0, 0.5, 0], ["Au", "1g", 0, 0.5, 0.5], ["Au", "2t", 0.5, 0.5, 0.2441]], "relaxed_in": "r²SCAN", "starting_structure": "a calculated one from the Alexandria database"}, "values": {"sites": {"Ca": {"Vzz_1e21_V_per_m2": 0.15, "asymmetry": 0.28, "isotope": "43Ca", "quadrupole_coupling_size_MHz": 0.151, "highest_NQR_line_MHz": 0.032}, "Pd1": {"Vzz_1e21_V_per_m2": -8.56, "asymmetry": 0.09, "isotope": "105Pd", "quadrupole_coupling_size_MHz": 137, "highest_NQR_line_MHz": 40.9}, "Pd2": {"Vzz_1e21_V_per_m2": -6.16, "asymmetry": 0.17, "isotope": "105Pd", "quadrupole_coupling_size_MHz": 98.3, "highest_NQR_line_MHz": 29.3}, "Pd3": {"Vzz_1e21_V_per_m2": -7.99, "asymmetry": 0.02, "isotope": "105Pd", "quadrupole_coupling_size_MHz": 128, "highest_NQR_line_MHz": 38.2}, "Au1": {"Vzz_1e21_V_per_m2": -15.9, "asymmetry": 0.32, "Vzz_axis": "along a", "isotope": "197Au", "quadrupole_coupling_size_MHz": 210, "highest_NQR_line_MHz": 107}, "Au2": {"Vzz_1e21_V_per_m2": -16.3, "asymmetry": 0.11, "Vzz_axis": "along c", "isotope": "197Au", "quadrupole_coupling_size_MHz": 215, "highest_NQR_line_MHz": 108}}}, "ground_state": {"method": "r²SCAN", "program": "our DFT code", "energy_above_hull_meV_per_atom": 8, "magnetic_order": "none"}, "notes_on_the_results": {"notes": ["By Löwdin's projections in our DFT code, Au1's d orbitals hold 9.69 electrons, and dxy + dx²−y² − (dxz + dyz)/2 − dz² is 0.00, with z along the axis of Vzz; Au2's d orbitals hold 9.69 electrons, and dxy + dx²−y² − (dxz + dyz)/2 − dz² is −0.01, with z along the axis of Vzz. These counts move charge from anions to cations, so they compare only between sites with like neighbours, and to about 0.03 electron. A positive imbalance makes Vzz more positive, but uneven p orbitals, which aren't counted, often outweigh it.", "The gradient at Pd1, Pd2 and Pd3 is what is left of large parts that cancel. In our repeats of gradients over 0.3 × 10²¹ V/m² that passed our other checks, our DFT code's and VASP's sizes differed by over a quarter at 3 of 36 sites of Pd.", "The gradient at Au1 and Au2 is less sure than the known error says. Those of linear gold(I) were 11 to 38% too small, and those of square-planar gold(III) up to 1.9 mm/s off, most of all where the measured one is near zero.", "At Ca, Pd1, Pd2 and Pd3, a coarser mesh of k-points may change the gradient by up to a quarter, or by 0.04 × 10²¹ V/m² where it is small."]}, "run_times": {"this_property": ["Our DFT code, r²SCAN single point with electric field gradients (8 atoms, 2,744 k-points): 2.8 min on 4 vCPUs (Intel Xeon).", "Our DFT code, r²SCAN single point with electric field gradients on a coarser k-mesh as a check (8 atoms, 1,320 k-points): 89 s on 4 vCPUs (Intel Xeon).", "Our DFT code, r²SCAN single point (8 atoms, 630 k-points): 39 s on 4 vCPUs (AMD EPYC).", "Together these used 20 vCPU-minutes."]}}